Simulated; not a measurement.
{"formula": "InGaRhS4", "space_group": "Imma", "property": "optical response and colour of a metal", "method": {"name": "r²SCAN", "program": "dft", "known_error": "In our tests on 21 metals, its reflectance near 633 nm missed the measured one by 4 percentage points in the median, but by 19 to 28 in copper, TiN and AuAl₂, and in an earlier test by 38 in VN."}, "notes": ["The spectrum is that of independent particles, without local fields or spin–orbit coupling. The free electrons' damping isn't calculated, but taken as 0.1 eV. The transitions between bands are smeared by 0.1 eV, and their lifetimes, which would smooth peaks and dips, are left out.", "A reflectance is a flat surface's at normal incidence, and the colour is that of its mirror reflection in daylight. They and ε are means over polarisations. The film is free-standing and has that mean ε, and the sunlight is AM1.5G. The sphere is far smaller than the wavelength, and a value for a range is a mean over photon energy. The dip is the lowest clear local minimum from 390 to 750 nm, and its place is only rough.", "The lowest plasmon is taken as the first energy at which ε₁ rises through zero with an ε₂ under 2, or under 5 if that zero is sharp. The strongest peak of energy loss can lie far higher. Over 8 eV ε₁ often grazes zero, so the plasmon can be many eV wide, and another zero could have counted. Its energy hasn't been tested against measurement."], "structure": {"cell": {"a": 7.304, "b": 7.483, "c": 10.125}, "sites": [["In", "4a", 0, 0, 0], ["Ga", "4e", 0, 0.25, 0.6334], ["Rh", "4c", 0.25, 0.25, 0.25], ["S", "8h", 0, 0.0353, 0.2531], ["S", "8i", 0.2479, 0.25, 0.0126]], "relaxed_in": "r²SCAN", "starting_structure": "a calculated one from the Alexandria database"}, "values": {"unscreened_plasma_energy_of_free_electrons_eV": 2.3, "least_unscreened_plasma_energy_over_polarisations_eV": 1.98, "polarisation_of_plasmon_and_onset": "along b", "lowest_plasmon_eV": 18.04, "interband_onset_eV": null, "reflectance_percent": {"450 nm": 29, "550 nm": 27, "633 nm": 23, "650 nm": 23}, "permittivity_at_633_nm": {"ε1": 6.7, "ε2": 3.5}, "dip_in_reflectance": {"wavelength_nm": 720, "reflectance_percent": 21}, "interband_ε2": {"0.5 eV": 13, "0.75 eV": 11, "1 eV": 12, "1.25 eV": 8.1, "1.5 eV": 4.2, "2 eV": 3.5, "3 eV": 6.1, "5 eV": 8.4}, "colour_CIELAB": {"L*": 58, "a*": -3, "b*": -4, "C*": 5}, "sunlight_absorbed_by_an_opaque_piece_percent": 68, "daylight_through_a_10_nm_film_percent": 59, "width_of_hyperbolic_range_eV": 0.0, "absorption_of_a_small_sphere_in_water_um2_per_um3": {"400 to 700 nm": 8.8, "700 to 1350 nm": 10}, "mean_interband_ε2_from_800_to_2500_nm": 9.6}, "ground_state": {"method": "r²SCAN", "program": "dft", "energy_above_hull_meV_per_atom": 84, "magnetic_order": "none"}, "notes_on_the_results": {"notes": ["The free electrons' plasma energy is 2.30 eV (2.4 along a, 2.5 along b and 2.0 along c). The plasmon is given for light polarised along b, where the crystal conducts best. That polarisation's ε₁ first rises through zero at 1.53 eV, but with an ε₂ of 3.6 that is too damped to count as a plasmon. With such a loss a zero counts only if its width is under a fifth of its energy, and this one's width is 0.36 eV. The lowest zero that is sharp, or has little loss, is the plasmon at 18.04 eV.", "Up to 8 eV, the mean ε₂ of the transitions between bands has a local peak of 9.2 at 4.5 eV. For light polarised along b, the ε₂ of the transitions between bands is already over 1 at 0.3 eV, the lowest energy that is looked at, so no onset is given. A clear window, in which it stays under 1 just above the plasmon, is looked for only where the plasmon lies under 5 eV.", "At 633 nm, depending on the polarisation, it reflects 27% along a, 20% along b and 24% along c, a contrast of 7 points.", "Between 0.5 and 5 eV, a small sphere of it in water absorbs with its most prominent peak at 1.44 eV, where its cross-section for each volume is 15 μm² per μm³ and ε is −2.2 + 4.5i for the polarisation that absorbs most. By 5 eV that cross-section has risen further, to 38. The sphere's plasmon needs ε₁ near −3.5 and a small ε₂.", "From 0.46 eV to 1.53 eV, ε₁ is negative for one polarisation and positive for another, and that is the widest of several such stretches. But to count as hyperbolic it has to be larger in size than ε₂ in both, and no such range is 0.05 eV wide. Within that stretch it comes nearest at 0.55 eV, where ε is −6.3 + 7.2i along a, −15 + 32i along b and 6.9 + 7.6i along c."]}, "run_times": {"this_property": ["r²SCAN single point with independent-particle optics (14 atoms, 6×6×6 k-mesh, 158 bands, k·p interpolation between the k-points): 1.9 min on 4 vCPUs (AMD EPYC)."]}}